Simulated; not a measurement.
{"formula": "Cs3AmF8", "space_group": "I4/mmm", "property": "refractive index and optical absorption", "method": {"name": "r²SCAN by independent particles, moved to HSE06's gap, without excitons, local fields, phonons or spin–orbit coupling", "program": "dft", "known_error": "We have no test on magnets, and in our tests on 54 other crystals with direct gaps over 1.2 eV, it missed the refractive index measured below the gap by 3% on average."}, "notes": ["Spin–orbit coupling, which is left out, splits a partly filled f shell, and may change the gap and this spectrum markedly.", "The onsets share the error of HSE06's gap. We have no test on such magnets, and in our tests on four magnetic dioxides of actinides HSE06 missed the measured gap by 0.3 eV on average.", "Coordinates of k are in the reciprocal axes of the conventional cell.", "The remaining notes are on the crystal's structure and ground state.", "Nearly all the compounds of Am from which the hull is built are copies of like elements' compounds, so a missing competing phase is likelier than usual.", "A partly filled 5f shell has several states in r²SCAN, and a calculation can end in one that is up to 0.1 eV per atom above the lowest, with another gap and another ranking of the magnetic orders. In our tests against measurement, r²SCAN bound trivalent americium too weakly, by about 0.8 eV for each Am atom, and tetravalent by 0.4. So it can make americium divalent where it really isn't.", "r²SCAN puts the filled 5f levels of americium too high and the empty ones too low, so the real gap may be much wider than r²SCAN's, as it was by 1.5 to 2 eV in our tests of three dioxides.", "r²SCAN can choose the wrong magnetic order, or give one to a crystal that really has none."], "caution": "Some of these results are doubtful; see the notes after them.", "structure": {"cell": {"a": 6.411, "c": 12.767}, "sites": [["Cs", "2a", 0, 0, 0], ["Cs", "4d", 0, 0.5, 0.25], ["Am", "2b", 0, 0, 0.5], ["F", "16m", 0.1951, 0.1951, 0.3994]], "relaxed_in": "r²SCAN", "starting_structure": "a guess, made by putting other elements into another crystal's structure, with its cell estimated from like compounds, by learned potentials and a fit to DFT's volumes"}, "values": {"refractive_index_at_long_wavelengths": 1.6, "electronic_permittivity": 2.57, "refractive_index_at_589_nm": 1.65, "refractive_index_at_589_nm_by_polarisation": {"across c": 1.64, "along c": 1.66}, "birefringence_at_long_wavelengths": 0.01, "birefringence_at_589_nm": 0.02, "abbe_number": null, "onset_of_direct_absorption_at_1_per_μm_eV": 3.05, "onset_above_band_gap_eV": 0.64, "onset_of_direct_absorption_at_10_per_μm_eV": 3.36, "direct_absorption_at_589_nm_per_μm": 0, "efficiency_of_an_ideal_solar_cell_0.5_μm_thick_by_direct_absorption_percent": 3.1}, "ground_state": {"method": "r²SCAN", "program": "dft", "energy_above_hull_meV_per_atom": 0, "magnetic_order": "ferromagnetic", "kind_of_order_is_decided_in_this_method": false}, "notes_on_the_results": {"notes": ["Every transition is moved up by 1.45 eV, which makes the least direct gap 2.43 eV, as in HSE06. The band gap in HSE06 is 2.41 eV, and without phonons nothing is absorbed between the two.", "The transition across r²SCAN's least direct gap, at a point near k = (0.22, 0.22, 0), is forbidden or nearly so: its Kane energy 2|p|²/m is under 0.01 eV. No transition at that point up to 3.0 eV higher has a mean Kane energy of 1 eV.", "Direct absorption that is under 1 per μm, but can still matter in a thick piece, begins at the least direct gap of 2.43 eV.", "The polarisations' onsets lie close together: their spread, from where one reaches 1 per μm to where all do, is 0.01 eV.", "Up to 9 eV, the mean ε₂, smoothed by 0.1 eV, has 6 peaks, of which the lowest in energy and the most prominent are 1.2 at 3.7 eV, 2.0 at 5.5 eV, 2.0 at 6.5 eV and 1.4 at 7.8 eV.", "The mean index rises by 0.0381 from 656 to 486 nm, for an Abbe number of 17.1, which doesn't count, since the crystal absorbs at or near those wavelengths.", "Sunlight (AM1.5G) offers 7.4 mA/cm² above the band gap of 2.41 eV, of which a film 500 nm thick on a mirror, with no reflection at its front, absorbs 1.6. With only the radiative loss of a perfect absorber with that gap, a film's efficiency would be 3.1%. That is as uncertain as the absorption near the edge.", "The shift exceeds the gap that it corrects, so the strength of the absorption near the edge is uncertain. Where that absorption is strong, the index is uncertain too, even at long wavelengths. In a magnet one shift for all transitions is crude, and those within an ion's own shell, which colour many such crystals, are missing. With Am, spin–orbit coupling could lower the edge by anything from almost nothing to about 1.2 eV, and no value from this spectrum is corrected for that. If p, d or f levels of Am form a band edge, spin–orbit coupling mixes them, which can brighten a weak or forbidden transition, though not one that parity forbids. r²SCAN misplaces the f levels of Am, so the transitions from or to them are unreliable.", "The remaining notes are on the crystal's structure and ground state.", "The ground state's moments on americium are the spins alone, without the orbital moments that spin–orbit coupling brings. The real moments on americium, and their order, may be quite different, or they may vanish.", "The magnetic order is undecided, since the lowest states are too close to rank with confidence."]}, "run_times": {"this_property": ["HSE06 single point with band energies, 2 runs (12 atoms, 32 k-points, bands at 3 k-points, spin-polarised): 74 to 87 s each on 16 vCPUs (Intel Xeon).", "PBEsol+U single point, 2 runs (12 atoms, 16 k-points, spin-polarised): 17 to 19 s each on 4 vCPUs (Intel Xeon).", "PBEsol+U search for the lowest filling of the orbitals (12 atoms, 16 k-points, spin-polarised, light settings): 2.8 min on 4 vCPUs (Intel Xeon).", "r²SCAN single point with independent-particle optics, 2 runs (12 atoms, 128 k-points, spin-polarised): 41 s (1 k-point for the optics, 30 empty bands) and 6.4 min (62 empty bands, k·p interpolation between the k-points) on 4 vCPUs (AMD EPYC).", "Together these used 85 vCPU-minutes."]}}